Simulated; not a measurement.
{"formula": "ZrGeO4", "space_group": "I4_1/a", "property": "the elastic constants, and the bulk, shear and Young's moduli", "method": {"name": "small strains, starting from the crystal as relaxed in BEEF-vdW", "program": "VASP 6.6.1", "run_in": "BEEF-vdW", "as_run": ["VASP strained the relaxed crystal, in BEEF-vdW."], "in_general": "The cell is strained slightly along each independent direction, its atoms are relaxed, and the elastic constants are read from the stresses, in the ground state's own method and magnetic order. The moduli are Hill's means for a dense polycrystal at 0 K. They say how a perfect crystal gives at first, and nothing of when it yields or breaks. Our DFT code, VASP or ABINIT gives the forces and stresses, and our own scripts fit the constants to them. Outside our DFT code they also relax the atoms, and they correct VASP's stress for its cutoff."}, "notes": ["VASP strained the relaxed crystal, in BEEF-vdW."], "structure": {"origin_choice": 2, "cell": {"a": 4.921, "c": 10.753}, "sites": [["Zr", "4a", 0, 0.25, 0.125], ["Ge", "4b", 0, 0.25, 0.625], ["O", "16f", 0.1737, 0.0179, 0.2941]], "relaxed_in": "BEEF-vdW", "starting_structure": "a measured one from the Crystallography Open Database"}, "values": {"bulk_modulus_in_GPa": 197, "shear_modulus_in_GPa": 85, "Young's_modulus_in_GPa": 222}, "notes_on_the_results": {"notes": ["Elastic constants in GPa (atoms relaxed under strains of about 1%, x along a and y in the plane of a and b): C₁₁ = 374, C₁₂ = 158, C₁₃ = 120, C₃₃ = 265, C₄₄ = 65.9, C₆₆ = 99.1, C₁₆ = 18.0.", "A polycrystal, by Hill's mean: bulk modulus 197 GPa, shear modulus 84.6 GPa, Young's modulus 222 GPa, Poisson's ratio 0.31."]}, "run_times": {"this_calculation": ["The learned potential PET-OMat, finite-difference Hessian to precondition DFT's relaxation, 5 runs (12 atoms): 10 to 14 s each on 4 vCPUs (AMD EPYC), summing to 61 s.", "VASP, BEEF-vdW relaxation in a fixed cell for the elastic constants, 5 runs (12 atoms, 144 k-points): from 1.8 min (2 steps) to 8.8 min (3 steps) on 16 vCPUs, summing to 29 min.", "Together these used 7.7 vCPU-hours."]}}